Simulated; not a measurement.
{"formula": "Ba3Al2SnGe", "space_group": "Imm2", "property": "Mössbauer parameters", "of": {"nucleus": "119Sn"}, "method": {"name": "r²SCAN", "program": "dft", "known_error": "In our tests its isomer shifts missed 27 measured ones by 0.12 mm/s on average, and its splittings were typically a quarter off, and too large for tin(II)."}, "notes": ["The parameters are for atoms at rest. Velocities are for the γ ray of 23.87 keV. The splitting has the sign of eQVzz, for the excited level's tabulated quadrupole moment Q of −132 mb (Stone, IAEA, INDC(NDS)-0833, 2021).", "The isomer shift is against CaSnO₃ or SnO₂, from the density at the nucleus by a straight line that is fitted to the measured shifts of 27 sites. How well it ranks similar crystals hasn't been tested.", "Spin–orbit coupling is left out, which can move the gradients at and beside Sn. In our tests it moved some heavy elements' by next to nothing, and Bi's in Bi₂Se₃ by over half."], "structure": {"cell": {"a": 4.483, "b": 5.226, "c": 20.392}, "sites": [["Ba", "2a", 0, 0, 0], ["Ba", "2a", 0, 0, 0.3664], ["Ba", "2b", 0, 0.5, 0.6778], ["Al", "2b", 0, 0.5, 0.1142], ["Al", "2b", 0, 0.5, 0.24], ["Sn", "2a", 0, 0, 0.8161], ["Ge", "2a", 0, 0, 0.5459]], "relaxed_in": "r²SCAN", "starting_structure": "a calculated one from the Open Quantum Materials Database"}, "values": {"sites": {"Sn": {"isomer_shift_mm_per_s": 1.86, "quadrupole_splitting_mm_per_s": 0.39, "Vzz_1e21_V_per_m2": -4.42, "asymmetry": 0.56, "Vzz_axis": "along b"}}}, "ground_state": {"method": "r²SCAN", "program": "dft", "energy_above_hull_meV_per_atom": 10, "magnetic_order": "none"}, "notes_on_the_results": {"notes": ["By Löwdin's projections, Sn's valence shell holds 1.30 s and 3.10 p electrons, of which the p orbital along the axis of Vzz holds 1.11 electrons, and the two across it 1.00 each on average. These counts move charge from anions to cations, so they compare only between sites with like neighbours, and to about 0.03 electron. In our tests an imbalance of under 0.2 electron followed the gradient poorly. In a few test crystals an s electron was worth about +3.6 mm/s of shift, and a p electron −0.4."]}, "run_times": {"this_property": ["r²SCAN single point with electric field gradients, 2 runs (7 atoms): 17 s (784 k-points) and 24 s (1,600 k-points) on 16 vCPUs (AMD EPYC).", "r²SCAN single point (7 atoms, 392 k-points): 32 s on 4 vCPUs (AMD EPYC).", "Together these used 13 vCPU-minutes."]}}